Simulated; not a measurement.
{"formula": "SrLaGe3", "space_group": "Cmcm", "property": "orbital make-up of the electronic states", "method": {"name": "r²SCAN, with Löwdin's projections of the states", "program": "our DFT code", "known_error": "In our tests on 61 crystals, our DFT code and VASP agreed within 0.05 eV on a centre and 1 point on a share nine times in ten, but another choice of orbitals often changes a share by 10 to 60% of itself, and typically moves a centre by 0.1 eV, or by 0.3 for an early metal's d and 0.7 for a metal's p."}, "notes": ["Our DFT code projects the states on free atoms' orbitals, made orthogonal by Löwdin's method, and our own script averages over energy, so counts and shares are approximate.", "A shell's centre is the mean energy of the middle 80% of its filled states, over all its element's atoms, and its marks are the means around their 10% and 90% points. Its count includes its share of the bonds, so a formally empty shell has one too.", "Energies are from the Fermi level, and states are counted down to −12 eV, or −17 for La 5d, Ge 4s and Ge 4p. A shell may have gaps between its marks, so its centre is a mean and needn't be a level. Weight in a distant band can pull a mark far out, and the centre too.", "Densities of states are of both spins, and are converged to about 5%, except beside narrow peaks and in dips. Those at the Fermi level are averaged over about 0.1 eV, so beside a steep edge they take in its tail.", "The rest of the states lies in shells that aren't named, such as most elements' outer s, or in no orbital, as between the atoms. Most metals' empty p shells aren't projected on, so their neighbours' counts and shares take in part of that weight.", "The empty d shell of Sr is projected on for the shares, and not for the counts.", "The d shells of Sr and La are wide enough to take in part of the neighbours' states, so their weight in the filled states and at the Fermi level can be too high.", "The f shell of La is empty in the free atom, so its count is mixed in from other states, and its weight in the filled states and at the Fermi level depends much on the projection."], "structure": {"cell": {"a": 4.543, "b": 27.383, "c": 4.173}, "sites": [["Sr", "4c", 0, 0.202, 0.25], ["La", "4c", 0, 0.9291, 0.25], ["Ge", "4c", 0, 0.3255, 0.25], ["Ge", "4c", 0, 0.5253, 0.25], ["Ge", "4c", 0, 0.6193, 0.25]], "relaxed_in": "r²SCAN", "starting_structure": "a calculated one from the Alexandria database"}, "values": {"filled_shells": {"La 5d": {"electrons_per_atom": 2.1, "centre_eV": -2.25, "lower_mark_eV": -8.0, "upper_mark_eV": -0.4}, "La 4f": {"electrons_per_atom": 0.2, "centre_eV": -1.22, "lower_mark_eV": -5.0, "upper_mark_eV": -0.1}, "Ge 4s": {"electrons_per_atom": 1.5, "centre_eV": -8.61, "lower_mark_eV": -11.0, "upper_mark_eV": -3.3}, "Ge 4p": {"electrons_per_atom": 3.0, "centre_eV": -2.94, "lower_mark_eV": -7.3, "upper_mark_eV": -0.8}}, "states_at_the_fermi_level_per_eV_per_atom": 0.47, "mean_states_per_eV_per_atom_in_ranges_from_the_fermi_level": {"−1.5 to 0 eV": 0.45, "−0.3 to 0 eV": 0.45, "0 to 0.3 eV": 0.45, "0 to 1.5 eV": 0.6}, "shares_at_the_fermi_level_percent": {"Ge 4p": 36, "La 5d": 24, "Sr 4d": 19, "Ge 4s": 8, "La 4f": 7, "the rest": 6}, "states_at_the_fermi_level_per_eV_per_atom_of_its_element": {"Sr 4d": 0.44, "La 5d": 0.57, "La 4f": 0.16, "Ge 4s": 0.065, "Ge 4p": 0.29}}, "ground_state": {"method": "r²SCAN", "program": "our DFT code", "energy_above_hull_meV_per_atom": 77, "magnetic_order": "none"}, "notes_on_the_results": {"notes": ["Within 1.5 eV of the Fermi level the density of states, per eV and atom and averaged over about 0.1 eV, is highest (0.95) at the upper end of that range. Within 1.5 eV of the Fermi level it is lowest (0.31) at −0.85 eV."]}, "run_times": {"this_property": ["Our DFT code, r²SCAN single point with density of states, 2 runs (10 atoms, 576 k-points, 3,600-point k-mesh for the density of states): 72 s to 1.8 min each on 16 vCPUs.", "Of these, the runs added for the analysis of the shells (methods run: r²SCAN) used 28 vCPU-minutes.", "Of these, the runs added for the analysis of the Fermi level (methods run: r²SCAN) used 19 vCPU-minutes.", "A calculation may also rest on runs that weren't added for it."]}}